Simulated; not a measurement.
{"formula": "Ba(SCN)Cl", "space_group": "P2_1/m", "property": "spin–orbit splittings at the band edges", "method": {"name": "r²SCAN with spin–orbit coupling", "program": "dft", "known_error": "In our tests on 11 semiconductors with no atom heavier than tellurium, r²SCAN's split-off energies were typically 5% under the measured ones (in Carrier and Wei, arXiv:cond-mat/0403409), while its gaps are usually too narrow, and its spin splittings have had only one test against measurement (Sakano et al., arXiv:1205.3005)."}, "notes": ["The bands, and so the gap, were made self-consistent with spin–orbit coupling, with no atom moved.", "The crystal has an inversion, which with time reversal keeps every level twofold, so no band's spins are split.", "Coordinates of k are in the reciprocal axes of the conventional cell.", "The remaining notes are on the crystal's structure and ground state.", "The gap in r²SCAN is typically 20 to 30% too narrow, by our tests."], "values": {"r²SCAN_gap_without_the_coupling_eV": 4.5, "r²SCAN_gap_with_the_coupling_eV": 4.49, "valence_top_at": "zone-boundary point k = (0.5, 0, 0)", "conduction_bottom_at": "near k = (0, 0.23, 0)", "valence_spin_splitting_meV": 0, "valence_spin_splitting_coefficient_α_eV_Å": 0, "conduction_spin_splitting_meV": 0, "conduction_spin_splitting_coefficient_α_eV_Å": 0}, "structure": {"cell": {"a": 5.885, "b": 4.647, "c": 8.723, "beta": 99.24}, "sites": [["Ba", "2e", 0.2101, 0.25, 0.3007], ["C", "2e", 0.3965, 0.25, 0.8461], ["N", "2e", 0.5806, 0.25, 0.8102], ["S", "2e", 0.1413, 0.25, 0.8959], ["Cl", "2e", 0.7472, 0.25, 0.4494]], "relaxed_in": "r²SCAN", "starting_structure": "a measured one from the Crystallography Open Database"}, "ground_state": {"method": "r²SCAN", "program": "dft", "energy_above_hull_meV_per_atom": 80, "magnetic_order": "none"}, "notes_on_the_results": {"notes": ["Without the coupling, neither edge is a threefold level that lies clear of the other bands, so no split-off energy is given."]}, "run_times": {"this_property": ["r²SCAN+SOC single point with band energies (10 atoms, 36 k-points, with a search for the band edges over many further k-points): 7 s on 16 vCPUs (AMD EPYC)."]}}